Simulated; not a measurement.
{"formula": "Ce3Y5N8", "space_group": "R-3m", "property": "plasma frequency and Fermi velocity", "method": {"name": "r²SCAN", "program": "The DFT code and BoltzTraP2 26.3.1", "known_error": "In our tests on 28 metals, its plasma frequencies missed the measured ones by 13% in the median and were mostly too high, most of all in the magnets Fe and FeSn, at 1.7 and 2.6 times the measured."}, "notes": ["BoltzTraP2 interpolated the bands from 231 irreducible k-points. The sums over the Fermi surface are at 300 K, without spin–orbit coupling. The plasma frequency is Drude's, unscreened. All electrons are taken to have one mean free path λ, which isn't calculated. Correlations that make electrons heavier are left out.", "These are the figures of the magnetic order that is given, and can change much with that order.", "Where Ce's 4f states lie at the Fermi level, their correlation can make the real velocity and plasma frequency far lower.", "The remaining notes are on the crystal's structure and ground state.", "r²SCAN leaves the 4f electron of trivalent Ce at the Fermi level, which can make an insulator a metal. A partly filled 4f shell has several states in r²SCAN, and a calculation can end in one that is up to 0.1 eV per atom above the lowest.", "r²SCAN can give a metal moments that are too large, or that the real one lacks, and can choose the wrong order."], "caution": "The crystal's structure or ground state is in some doubt; see the notes after the results.", "values": {"plasma_frequency_eV": 2.73, "rms_fermi_velocity_1e5_m_per_s": 3.59, "resistivity_times_mean_free_path_1e-16_ohm_m2": 32.3, "spin_polarisation_of_current_percent": -41}, "structure": {"cell": {"a": 7.015, "c": 17.22}, "sites": [["Ce", "9d", 0.5, 0, 0.5], ["Y", "3a", 0, 0, 0], ["Y", "3b", 0, 0, 0.5], ["Y", "9e", 0.5, 0, 0], ["N", "6c", 0, 0, 0.2521], ["N", "18h", 0.1673, 0.8327, 0.0827]], "relaxed_in": "r²SCAN", "starting_structure": "a calculated one from the Alexandria database"}, "ground_state": {"method": "r²SCAN", "program": "dft", "energy_above_hull_meV_per_atom": 15, "magnetic_order": "ferromagnetic", "kind_of_order_is_decided_in_this_method": false}, "notes_on_the_results": {"notes": ["The resistivity times λ is 31.7 × 10⁻¹⁶ Ω m² in the ab plane and 33.7 along c, with a harmonic mean of 32.3.", "The mean plasma frequency is 1.48 eV for the majority spin and 2.29 eV for the minority spin, which add in squares. In these sums the two spins have 0.26 and 0.08 states per eV and atom, with root-mean-square velocities of 2.22 and 6.26 × 10⁵ m/s. With one relaxation time, the current's spin polarisation is 41%, in favour of the minority spin.", "The remaining notes are on the crystal's structure and ground state.", "The magnetic order is undecided, since the lowest states are too close to rank with confidence."]}, "run_times": {"this_property": ["r²SCAN single point with band energies, 5 runs (16 atoms, 392 k-points, spin-polarised): from 23 s (bands at 44 k-points) to 79 s (bands at 320 k-points) on 16 vCPUs (Intel Xeon), summing to 4.4 min.", "BoltzTraP2, band interpolation and Boltzmann transport, 3 runs (16 atoms, 9 bands): from 3 s (231 irreducible k-points) to 4 s (111 irreducible k-points) on 4 vCPUs (AMD EPYC), summing to 11 s.", "Together these used 71 vCPU-minutes."]}}